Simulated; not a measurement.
{"formula": "Pd2Zn3Al2", "space_group": "C2/m", "property": "relaxed structure and formation energy", "method": {"name": "r²SCAN", "program": "dft", "known_error": "On alloys and other crystals with few anions or none in our tests, it missed measured formation enthalpies by 0.05 eV per atom and volumes by 1.5% on average. Its competing phases and elements may have used any of our builds. Put on one zero, their energies agreed within 0.13 meV per atom in nine of ten, but about one magnetic run in fifty ended in another state."}, "notes": ["A learned potential took the relaxation's first steps, and DFT finished it. No distortion of lower symmetry was looked for, except any that an order of spins or orbitals brings, so the crystal may be unstable against one.", "The hull is built from a list of measured and predicted phases of these elements, in the same method. Most of those were relaxed by a learned potential and then loosely by DFT, which in a few left the potential's cell as it was.", "In our tests the cohesive energies of 22 transition metals missed by 0.4 eV per atom on average, and a compound carries its elements' errors in proportion.", "The states at the Fermi level are averaged over about 0.1 eV.", "A label such as Zn1 counts that element's sites, in the structure's order.", "The formation energy is relative to fcc Pd (ferromagnetic in r²SCAN, unlike the real metal; the moments lower that metal by about 10 meV per Pd atom), hcp Zn and fcc Al.", "Our list of phases has no other structure of this formula, so none was compared."], "values": {"formation_energy_eV_per_atom": -0.49, "energy_above_hull_meV_per_atom": 51, "cohesive_energy_eV_per_atom": 3.32, "band_gap_eV": 0.0, "states_at_fermi_level_per_eV_per_atom": 0.18, "unenhanced_sommerfeld_coefficient_mJ_per_K2_per_mol_of_atoms": 0.41, "density_g_per_cm3": 7.76, "volume_Å3_per_atom": 14.14, "magnetic_order": "none", "dimensions_of_bonding": 3, "is_polar": false, "nearest_neighbours_Å": {"Zn–Zn": 2.61, "Pd–Al": 2.64}, "neighbours": {"Pd": "5 Al (2 at 2.64, 2 at 2.67 and 1 at 2.71 Å), 6 Zn at 2.68 to 2.83 Å and 1 Pd at 2.88 Å [cuboctahedron]", "Zn1": "6 Zn (4 at 2.66 and 2 at 2.76 Å), 4 Pd at 2.70 Å and 2 Al at 2.81 Å [cuboctahedron]", "Zn2": "5 Zn (2 at 2.61, 2 at 2.66 and 1 at 2.76 Å), 3 Al (2 at 2.67 and 1 at 3.00 Å) and 4 Pd (2 at 2.68, 1 at 2.82 and 1 at 2.83 Å) [cuboctahedron]", "Al": "5 Pd (2 at 2.64, 2 at 2.67 and 1 at 2.71 Å), 4 Zn (2 at 2.67, 1 at 2.81 and 1 at 3.00 Å) and 3 Al (1 at 2.70 and 2 at 2.79 Å) [cuboctahedron]"}, "lowest_mixture_of_other_formulas": [{"formula": "Pd2Zn11", "space_group": "I-43m", "share_of_atoms": 0.506, "formation_energy_eV_per_atom": -0.261, "structure_is_by_analogy": true}, {"formula": "Pd2Al3", "space_group": "P-3m1", "share_of_atoms": 0.39, "formation_energy_eV_per_atom": -0.804, "structure_is_from": "the Materials Project"}, {"formula": "PdAl", "space_group": "P2_13", "share_of_atoms": 0.104, "formation_energy_eV_per_atom": -0.926, "structure_is_from": "the Materials Project"}], "energy_above_that_mixture_meV_per_atom": 51}, "structure": {"cell": {"a": 8.796, "b": 3.567, "c": 6.342, "beta": 95.59}, "sites": [["Pd", "4i", 0.4208, 0, 0.2905], ["Zn", "2a", 0, 0, 0], ["Zn", "4i", 0.2889, 0, 0.8648], ["Al", "4i", 0.1366, 0, 0.4201]], "relaxed_in": "r²SCAN", "before_relaxation": {"source": "a calculated one from the Alexandria database", "space_group": "C2/m", "cell": {"a": 8.851, "b": 3.646, "c": 6.374, "beta": 95.51}, "sites": [["Pd", "4i", 0.4201, 0, 0.2921], ["Zn", "2a", 0, 0, 0], ["Zn", "4i", 0.2894, 0, 0.8641], ["Al", "4i", 0.1365, 0, 0.4202]]}}, "notes_on_the_results": {"notes": ["No lower state came from starting with parallel spins."]}, "run_times": {"relaxation_and_ground_state": ["The learned potential PET-MAD, first guess at the structure, which DFT may not use (7 atoms): 16 s on 4 vCPUs (AMD EPYC).", "r²SCAN single point, 4 runs (7 atoms): from 8 s (320 k-points, light settings) to 17 s (320 k-points, spin-polarised, light settings) on 4 vCPUs (AMD EPYC), summing to 51 s.", "r²SCAN single point (7 atoms, 960 k-points): 10 s on 16 vCPUs (AMD EPYC).", "r²SCAN relaxation, 2 runs (7 atoms): 9 s (432 k-points, 5 steps) and 16 s (960 k-points, 7 steps) on 16 vCPUs (AMD EPYC).", "r²SCAN single point with band energies (7 atoms, 450 k-points, bands at 598 k-points): 9 s on 16 vCPUs (AMD EPYC).", "Together these used 16 vCPU-minutes."]}}